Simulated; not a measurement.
{"formula": "SrCa8Rh2", "space_group": "C2/m", "property": "electric field gradients and quadrupole couplings", "method": {"name": "r²SCAN", "program": "dft", "known_error": "In our tests on 74 crystals, 83 quadrupole couplings of various elements lay typically 10% from the measured ones, and within 25% four times in five, though small ones can be far off."}, "notes": ["The gradients are for atoms at rest. Vzz is the tensor's principal value of largest size. A coupling is the size of eQVzz/h, for the isotope's tabulated quadrupole moment Q (Stone, IAEA, INDC(NDS)-0833, 2021). A site's number counts its element's sites in the structure's order."], "caution": "Some of these results are doubtful; see the notes after them.", "structure": {"cell": {"a": 17.196, "b": 7.296, "c": 6.464, "beta": 95.43}, "sites": [["Sr", "2a", 0, 0, 0], ["Ca", "4i", 0.2176, 0, 0.9013], ["Ca", "4i", 0.4184, 0, 0.1705], ["Ca", "8j", 0.1463, 0.2473, 0.4014], ["Rh", "4i", 0.2718, 0, 0.3287]], "relaxed_in": "r²SCAN", "starting_structure": "a calculated one from the Alexandria database"}, "values": {"sites": {"Sr": {"Vzz_1e21_V_per_m2": 1.43, "asymmetry": 0.47, "isotope": "87Sr", "quadrupole_coupling_size_MHz": 10.5, "highest_NQR_line_MHz": 1.72}, "Ca1": {"Vzz_1e21_V_per_m2": -1.75, "asymmetry": 0.84, "Vzz_axis": "towards a neighbouring Rh", "isotope": "43Ca", "quadrupole_coupling_size_MHz": 1.73, "highest_NQR_line_MHz": 0.342}, "Ca2": {"Vzz_1e21_V_per_m2": -1.88, "asymmetry": 0.33, "Vzz_axis": "towards a neighbouring Rh", "isotope": "43Ca", "quadrupole_coupling_size_MHz": 1.86, "highest_NQR_line_MHz": 0.393}, "Ca3": {"Vzz_1e21_V_per_m2": 1.95, "asymmetry": 0.37, "Vzz_axis": "at 80° to its shortest bond (to Rh)", "isotope": "43Ca", "quadrupole_coupling_size_MHz": 1.92, "highest_NQR_line_MHz": 0.406}, "Rh": {"Vzz_1e21_V_per_m2": 2.83, "asymmetry": 0.58}}}, "ground_state": {"method": "r²SCAN", "program": "dft", "energy_above_hull_meV_per_atom": 96, "magnetic_order": "none"}, "notes_on_the_results": {"notes": ["At Sr and Rh, a coarser mesh of k-points may change the gradient by up to a quarter, or by 0.04 × 10²¹ V/m² where it is small.", "Where the asymmetry is near 1, Vzz's sign and axis say little."]}, "run_times": {"this_property": ["r²SCAN single point with electric field gradients, 2 runs (11 atoms): 7 s (240 k-points) and 33 s (480 k-points) on 16 vCPUs."]}}